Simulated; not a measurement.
{"formula": "MgGaRhO4", "space_group": "P4_122", "property": "band gap under pressure", "method": {"name": "r²SCAN, from cells of slightly less and more volume with the shape and atoms relaxed, at 0 K", "program": "dft", "known_error": "In our tests of r²SCAN on nine mostly stiff crystals without moments, the gap's dE/d ln V was on average 1.0 eV from the measured one and its dE/dP 7 meV per GPa, though a soft crystal's error per GPa can be many times that."}, "notes": ["The remaining notes are on the crystal's structure and ground state.", "In our tests on compounds of Rh, Ir, Pd, Pt or Au with oxygen or a halogen, the gap in r²SCAN was typically 30 to 50% narrower than HSE06's, which may itself be too wide."], "caution": "The crystal's structure or ground state is in some doubt; see the notes after the results.", "values": {"gap_slope_with_pressure_meV_per_GPa": 9.7, "gap_slope_with_log_volume_eV": -1.81, "least_direct_gap_slope_with_log_volume_eV": -1.82, "hydrostatic_bulk_modulus_GPa": 187}, "structure": {"cell": {"a": 5.971, "c": 8.437}, "sites": [["Mg", "4c", 0.2539, 0.2539, 0.375], ["Ga", "4a", 0, 0.2421, 0], ["Rh", "4b", 0.5, 0.2419, 0], ["O", "8d", 0.0144, 0.2426, 0.7632], ["O", "8d", 0.2429, 0.47, 0.992]], "relaxed_in": "r²SCAN", "starting_structure": "a calculated one from the Open Quantum Materials Database"}, "ground_state": {"method": "r²SCAN", "program": "dft", "energy_above_hull_meV_per_atom": 9, "band_gap_eV": 2.14, "magnetic_order": "none"}, "notes_on_the_results": {"notes": ["With 2% less and more volume (steps of 0.02 in ln V), and the shape and atoms relaxed, the pressure changes by +3.89 and −3.57 GPa, which is a bulk modulus of 187 GPa. Each 1% of volume changes a by 0.33% and c by 0.34%.", "The r²SCAN gap changes by +37 meV when squeezed and by −36 meV when stretched, so dE/d ln V is −1.81 eV and dE/dP is 9.7 meV per GPa.", "The gap stays direct, so the least direct gap has nearly the same slope.", "The remaining notes are on the crystal's structure and ground state.", "The crystal lies 9 meV per atom above another structure of this formula, one from OQMD in space group P4_122 too but with its atoms arranged differently."]}, "run_times": {"this_property": ["r²SCAN relaxation in a fixed cell, 5 runs (28 atoms, 150 k-points): from 14 s (2 steps) to 33 s (5 steps) on 16 vCPUs (AMD EPYC), summing to 1.9 min.", "r²SCAN single point with band energies, 3 runs (28 atoms, 36 k-points, bands at 16 k-points): 22 to 23 s each on 4 vCPUs (AMD EPYC), summing to 68 s.", "Together these used 35 vCPU-minutes."]}}